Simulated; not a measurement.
{"material": "Fd-3m LaMg₂(111) on P-3m1 Ta₂C(0001)", "family": "joints between two conductors", "design": {"substrate": "Ta2C", "film": "LaMg2", "fit": 1}, "method": "One abrupt interface between two stoichiometric slabs in vacuum, at 0 K, with the film strained to the substrate. Indices are on the axes of each space group's standard setting. Each crystal was relaxed beforehand in r²SCAN+rVV10 in VASP. The learned potential PET-MAD ranked its faces and endings, and with D3 chose the arrangement, and but for magnetic metals and some other magnets set the film's thinning and inner displacements and each slab's far face, which DFT holds as they are. r²SCAN+rVV10 in our DFT code (PAW, 480 eV, dipole correction) relaxed up to 6 Å on each side of the interface, and the same atoms of each slab alone, for up to three pairs of endings. The values are those of the pair with the highest work of separation less the cost of its two cuts, which is the potential's less what the bare slabs gain in DFT.", "check_against_measurements": {"summary": "The works were compared with published values for 30 pairs. The 6 pairs of solid elements, whose values rest on estimated surface energies, were 0.27 J/m² off (root mean square), but the 24 of a metal on a carbide, nitride or boride, mostly measured as liquid drops and then raised by 28% (the median by which the solid metals' calculated surface energies exceed their liquids' measured surface tensions), were 1.3 J/m² too high on average, and their differences hardly beat predicting none (1.15 against 1.26 J/m²). The work functions of 41 faces, nearly all of elements, were 0.31 eV off, and 0.11 eV too low on average. Works between other compounds, and the distance, are unchecked. About a fifth of the library was added after this comparison: most of its magnets, ordered alloys and semimetals, every crystal of over 24 atoms, and those with Pr, Nd or a noble gas.", "properties": {"work of separation": {"bar": "missed, with an error in a change of 1.18 J/m², against a bar of 0.45 and 1.44 for predicting no change", "least_change_taken_as_resolved": "1.45 J/m²"}, "contact potential": {"bar": "missed, with an error in a change of 0.41 eV, against a bar of 0.30 and 0.82 for predicting no change", "least_change_taken_as_resolved": "0.45 eV"}}}, "warnings": ["Nothing tests how far the two crystals would react in time, or whether this interface could be grown. Other faces, endings or oxygen contents can give very different values."], "substrate": {"formula": "Ta2C", "space_group": "P-3m1", "lattice_lengths_A": [3.103, 3.103, 4.935], "face": "(0001)", "cells_in_the_ending": 1, "outer_planes_before_relaxing": "Ta, C at 1.3 Å, Ta at 2.5 Å", "on_the_relaxed_bare_face": "each element's outermost atom lies at a depth of 0.0 Å for Ta and 1.2 Å for C", "bare_work_function_eV": 5.05}, "film": {"formula": "LaMg2", "space_group": "Fd-3m", "lattice_lengths_A": [8.759, 8.759, 8.759], "face": "(111)", "cells_in_the_ending": 1, "outer_planes_before_relaxing": "Mg₃, La at 1.9 Å, Mg at 2.5 Å", "on_the_relaxed_bare_face": "each element's outermost atom lies at a depth of 0.0 Å for Mg and 1.9 Å for La", "note": "The lattice lengths are the unstrained crystal's, and the bare levels the strained film's.", "bare_work_function_eV": 3.84}, "fit": "1 cell of LaMg₂(111) on 4 of Ta₂C(0001), with [01-1] along [11-20], in 33.3 Å² and 54 atoms; the film is strained by +0.2% and +0.2% in the plane and +0.0% along its normal", "values": {"work_of_separation_J_per_m2": 3.06, "shortest_distance_across_A": 2.96, "contact_potential_eV": -1.21}, "standard_errors": {}, "definitions": {"work_of_separation_J_per_m2": "The energy to part the interface into two relaxed slabs, with the film still strained.", "shortest_distance_across_A": "The shortest distance between an atom of the substrate and one of the film.", "contact_potential_eV": "The film's work function less the substrate's, on the bare faces that join."}, "search": ["the learned potential PET-MAD, with D3's dispersion, relaxed 32 placings of 2 pairs of endings, and has a work of separation of 3.45 J/m² for this one", "Ta₂C ends, before relaxing and in one cell of its face, in Ta, C at 1.3 Å, Ta at 2.5 Å", "LaMg₂ ends, before relaxing and in one cell of its face, in Mg₃, La at 1.9 Å, Mg at 2.5 Å"], "other_endings": ["in the same DFT with LaMg₂ ending in La, Mg at 0.6 Å, La at 1.3 Å, which ranks 0.10 J/m² behind: contact potential −1.93 eV and work of separation 2.97 J/m², with a bare work function of 3.12 eV for LaMg₂ and La–Ta nearest across (its joined cell's furthest atom, of La, moved 0.38 Å)"], "bonding": "shortest distance across 2.96 Å (Mg–Ta, the film's atom first); contacts within 1.17 times their covalent radii and 0.7 Å of both atoms' shortest: Mg–Ta 27.0 per nm² at 2.96–3.02 Å", "structure": {"cell_A": [[6.205, 0.0, 0.0], [-3.103, 5.374, 0.0], [0.0, 0.0, 40.96]], "symbols": "Ta C Ta Ta C Ta Ta C Ta Ta C Ta Ta C Ta Ta C Ta Ta C Ta Ta C Ta Ta C Ta Ta C Ta Ta C Ta Ta C Ta La Mg La Mg Mg Mg La Mg La Mg Mg Mg La Mg La Mg Mg Mg", "substrate_atoms": 36, "positions_from_the_learned_potential_A": [[1.55, 0.9, 6.8], [0.0, 0.0, 8.07], [0.01, 1.8, 9.31], [1.55, 0.9, 11.73], [0.0, 0.0, 12.98], [0.0, 1.79, 14.23], [1.56, 0.89, 16.65], [-3.1, 5.37, 17.9], [0.01, 1.79, 19.12], [0.0, 3.59, 6.8], [-1.55, 2.69, 8.07], [-1.55, 4.48, 9.31], [0.0, 3.58, 11.73], [-1.55, 2.69, 12.98], [-1.55, 4.48, 14.23], [0.0, 3.59, 16.65], [-1.55, 2.69, 17.9], [-1.57, 4.47, 19.15], [4.66, 0.9, 6.8], [3.11, 0.0, 8.07], [3.11, 1.8, 9.31], [4.65, 0.9, 11.73], [3.1, -0.0, 12.98], [3.1, 1.79, 14.23], [4.65, 0.89, 16.65], [3.11, 0.0, 17.92], [3.11, 1.81, 19.15], [3.1, 3.59, 6.8], [1.56, 2.69, 8.07], [1.56, 4.48, 9.31], [3.1, 3.58, 11.73], [1.55, 2.69, 12.98], [1.55, 4.48, 14.23], [3.11, 3.58, 16.64], [1.56, 2.69, 17.9], [1.57, 4.47, 19.15], [3.11, 3.56, 34.16], [0.01, 5.36, 33.84], [0.01, 1.78, 33.07], [3.11, 1.78, 31.23], [1.56, 4.47, 31.23], [-1.54, 4.47, 31.22], [0.01, 1.78, 29.35], [3.11, 3.57, 28.72], [0.01, 5.36, 28.08], [-3.1, 5.36, 26.19], [-1.55, 2.68, 26.19], [1.56, 2.68, 26.19], [-0.0, 5.36, 24.56], [0.01, 1.78, 23.81], [3.11, 3.58, 22.69], [0.01, 3.61, 21.48], [1.59, 0.87, 21.48], [4.63, 0.87, 21.48]], "relaxed_positions_A": [[1.55, 0.9, 6.8], [0.0, 0.0, 8.07], [0.01, 1.8, 9.31], [1.55, 0.9, 11.73], [0.0, 0.0, 12.98], [0.0, 1.79, 14.23], [1.55, 0.9, 16.68], [-3.11, 5.38, 17.92], [-0.01, 1.79, 19.15], [0.0, 3.59, 6.8], [-1.55, 2.69, 8.07], [-1.55, 4.48, 9.31], [0.0, 3.58, 11.73], [-1.55, 2.69, 12.98], [-1.55, 4.48, 14.23], [-0.0, 3.59, 16.68], [-1.55, 2.69, 17.92], [-1.57, 4.47, 19.16], [4.66, 0.9, 6.8], [3.11, 0.0, 8.07], [3.11, 1.8, 9.31], [4.65, 0.9, 11.73], [3.1, 0.0, 12.98], [3.1, 1.79, 14.23], [4.65, 0.9, 16.68], [3.1, 0.0, 17.93], [3.1, 1.81, 19.16], [3.1, 3.59, 6.8], [1.56, 2.69, 8.07], [1.56, 4.48, 9.31], [3.1, 3.58, 11.73], [1.55, 2.69, 12.98], [1.55, 4.48, 14.23], [3.1, 3.58, 16.68], [1.54, 2.69, 17.92], [1.56, 4.47, 19.16], [3.1, 3.57, 34.35], [-0.01, 5.37, 34.02], [-0.01, 1.8, 33.25], [3.1, 1.79, 31.41], [1.54, 4.48, 31.41], [-1.56, 4.48, 31.41], [-0.01, 1.79, 29.53], [3.09, 3.59, 28.9], [-0.01, 5.38, 28.27], [-3.11, 5.38, 26.37], [-1.56, 2.69, 26.37], [1.54, 2.69, 26.37], [-0.01, 5.38, 24.63], [-0.0, 1.79, 23.92], [3.1, 3.58, 22.84], [-0.01, 3.64, 21.53], [1.6, 0.87, 21.53], [4.6, 0.87, 21.53]], "largest_force_eV_per_A": 0.069}, "run_times": ["structure search with the learned potential PET-MAD and D3 (54 atoms): 90 s on 16 vCPUs (Intel Xeon).", "r²SCAN+rVV10 relaxation of a slab in our DFT code, 5 runs (18 to 54 atoms): 61 to 500 s each on 16 vCPUs (Intel Xeon).", "r²SCAN+rVV10 single point of a slab in our DFT code, 5 runs (18 to 54 atoms): 37 to 195 s each on 16 vCPUs (Intel Xeon)."]}